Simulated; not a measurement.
{"formula": "Pu4ZrO10", "space_group": "R-3m", "property": "a calculation that gave no result", "of": {"calculation": "an absorption spectrum", "settings": {"gap": "HSE06", "wavelength": 589, "thickness": 500}}, "method": {"name": "an absorption spectrum, for the crystal as relaxed in r²SCAN", "program": "dft"}, "notes": ["The remaining notes are on the crystal's structure and ground state.", "A partly filled 5f shell has several states in r²SCAN, and a calculation can end in one that is up to 0.1 eV per atom above the lowest, with another gap and another ranking of the magnetic orders.", "With moments on an open 5f shell, the gap in r²SCAN was typically one to two thirds of HSE06's in our tests, both without spin–orbit coupling, which may narrow them.", "r²SCAN can choose the wrong magnetic order, or give one to a crystal that really has none."], "caution": "The crystal's structure or ground state is in some doubt; see the notes after the results.", "structure": {"cell": {"a": 3.773, "c": 46.433}, "sites": [["Pu", "6c", 0, 0, 0.201], ["Pu", "6c", 0, 0, 0.3971], ["Zr", "3a", 0, 0, 0], ["O", "6c", 0, 0, 0.0467], ["O", "6c", 0, 0, 0.1491], ["O", "6c", 0, 0, 0.253], ["O", "6c", 0, 0, 0.3472], ["O", "6c", 0, 0, 0.4491]], "relaxed_in": "r²SCAN", "starting_structure": "a calculated one from the Alexandria database"}, "ground_state": {"method": "r²SCAN", "program": "dft", "energy_above_hull_meV_per_atom": 29, "magnetic_order": "ferrimagnetic"}, "notes_on_the_results": {"notes": ["It stopped with an error.", "The remaining notes are on the crystal's structure and ground state.", "The ground state's moments on plutonium are the spins alone, without the orbital moments that spin–orbit coupling brings. The real moments on plutonium, and their order, may be quite different, or they may vanish.", "Its opposed Pu moments are equal, as in an antiferromagnet, and it counts as ferrimagnetic only because no symmetry relates their sites."]}, "run_times": {"this_calculation": ["r²SCAN single point with independent-particle optics, stopped by an error (15 atoms, 200 k-points, 96 empty bands, spin-polarised): 2.2 min on 16 vCPUs (Intel Xeon).", "r²SCAN single point with independent-particle optics (15 atoms, 200 k-points, 1 k-point for the optics, 73 empty bands, spin-polarised): 2.6 min on 16 vCPUs (Intel Xeon).", "Together these used 77 vCPU-minutes."]}}